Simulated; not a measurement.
{"material": "amorphous Hf₇₆Zr₁₈Y₆ oxide", "family": "amorphous high-κ oxides", "design": {"base": "Hf", "second": "Zr", "second_percent": 18, "third": "Y", "third_percent": 6, "fourth": null, "fourth_percent": 0, "nitrogen": 0}, "nominal_atomic_percent": {"Hf": 25.59, "O": 66.33, "Y": 2.02, "Zr": 6.06}, "method": "One cell of this glass, which learned potentials quenched from the melt and DFT then relaxed. One cell's values scatter about the glass's. Springs kept the hot anions from pairing. So fast a quench leaves more disorder than a real glass has, and the composition may really crystallise or unmix. VASP then calculated the cells in r²SCAN+rVV10 at one k-point, without spin. A cell counts as relaxed if no force is over 0.15 eV/Å. A learned potential proposes how the ions follow a strain or a field, and directions in which it slides are pinned. That can leave one cell's modulus a fifth too high. The moduli are Voigt's averages, an upper bound. Neighbours are counted within 1.32 times the cation's usual distance to its three nearest anions, and their means are over the cations. The mean bond length averages each kind of bond's median. The formation energy is from the elements' crystals and molecules, whose runs had their own cutoff and k-meshes, with no correction. The electrons' responses are plain r²SCAN's. The spectrum is of independent electrons on a finer mesh, with the empty bands raised by HSE06's shift. Tauc's line is fitted where α is 30,000 to 200,000 per cm, and no gap is given where it ends well below the cells' lowest transitions. The index is at 633 nm, from ε∞ in a finite field, with that spectrum's dispersion.", "check_against_measurements": {"summary": "Against measurements on dense films and bulk glasses of oxides and oxynitrides, this method's mean error, and its root-mean-square error in a change, were: density 1% low and 5% (45 cases); Young's modulus 18% low and 21% (29 cases); index 1% high and 3% (34 cases); dielectric constant κ 3% low and 37% (76 cases); Tauc gap 13% low and 23% (31 cases, and 1 with no value). Over amorphous materials of all sorts, they were 1% high and 2% for 50 bond lengths, and 1% high and 13% for 53 coordination numbers. No formation energy or thermal conductivity was compared.", "properties": {"density": {"bar": "met", "least_change_taken_as_resolved": "12%"}, "Young's modulus": {"bar": "missed, with an error in a change of 21% (23% among films), against a bar of 11% and 64% for predicting no change", "least_change_taken_as_resolved": "26%"}, "refractive index": {"bar": "missed, with an error in a change of 4.1% among films, against a bar of 3.5% and 19% for predicting no change", "least_change_taken_as_resolved": "7%"}, "dielectric constant κ": {"bar": "missed, with an error in a change of 37% (45% among films), against a bar of 15% and 90% for predicting no change", "least_change_taken_as_resolved": "57%"}, "Tauc gap": {"bar": "missed, with an error in a change of 23%, against a bar of 9% and 39% for predicting no change", "least_change_taken_as_resolved": "26%"}, "mean bond length": {"bar": "missed, with an error in a change of 2.7% among films, against a bar of 2% and 22% for predicting no change", "least_change_taken_as_resolved": "4%"}, "mean coordination number": {"bar": "missed, with an error in a change of 13% (15% among films), against a bar of 10% and 69% for predicting no change", "least_change_taken_as_resolved": "17%"}}}, "atoms_in_the_cell": {"Hf": 25, "O": 65, "Y": 2, "Zr": 6}, "density_g_per_cm3": 8.86, "youngs_modulus_gpa": 169.12, "mean_coordination": 6.606, "mean_bond_length_angstrom": 2.13, "formation_energy_ev_per_atom": -3.766, "static_dielectric_constant": 20.728, "refractive_index": 2.141, "tauc_gap_ev": 5.401, "bulk_modulus_gpa": 167.639, "shear_modulus_gpa": 63.49, "electronic_dielectric_constant": 4.447, "hse06_gap_between_levels_at_gamma_ev": 5.266, "failures": [], "structure_from_the_learned_potential": {"cubic_cell_side_angstrom": 10.55, "positions_angstrom": {"Hf": [[4.666, 2.056, 6.285], [10.093, 8.237, 0.867], [7.588, 0.336, 6.167], [4.578, 10.343, 8.559], [4.466, 4.482, 9.809], [2.42, 4.975, 7.079], [1.166, 2.918, 9.404], [4.337, 6.965, 4.138], [7.179, 8.576, 3.296], [1.617, 0.753, 6.367], [9.906, 3.497, 6.422], [9.165, 3.325, 0.918], [7.336, 1.293, 2.736], [2.939, 1.261, 1.303], [4.931, 7.323, 7.495], [10.303, 0.612, 3.524], [9.476, 5.987, 3.484], [4.436, 10.307, 4.032], [1.998, 8.535, 2.734], [4.857, 8.94, 0.869], [1.588, 5.424, 1.695], [2.446, 7.287, 9.721], [4.843, 3.623, 2.292], [7.78, 8.89, 9.23], [7.279, 6.099, 0.54]], "O": [[3.023, 5.589, 0.221], [2.87, 3.665, 8.64], [8.53, 1.3, 4.793], [7.534, 6.59, 4.267], [9.163, 9.818, 10.446], [8.386, 4.702, 9.851], [3.385, 1.157, 7.639], [2.679, 6.592, 3.134], [0.94, 4.676, 5.756], [0.416, 9.65, 2.152], [8.38, 4.959, 1.921], [6.095, 5.87, 9.153], [6.367, 6.069, 6.476], [6.721, 8.399, 7.577], [3.896, 2.899, 0.479], [5.409, 7.585, 2.386], [5.696, 4.848, 0.928], [3.502, 6.526, 6.023], [0.391, 2.057, 5.259], [0.62, 6.464, 0.009], [2.922, 4.094, 2.516], [0.54, 1.773, 7.783], [6.022, 0.954, 7.501], [8.496, 10.144, 2.884], [1.449, 1.537, 2.73], [8.3, 2.788, 7.561], [8.442, 7.482, 2.069], [5.894, 0.872, 4.98], [0.414, 7.098, 2.413], [5.985, 3.158, 9.039], [8.849, 4.353, 4.852], [6.596, 3.112, 3.357], [5.493, 8.614, 4.659], [6.571, 8.049, 0.153], [7.322, 2.09, 0.808], [0.347, 4.343, 8.173], [0.347, 4.599, 3.073], [6.009, 10.13, 2.429], [8.804, 5.457, 7.21], [2.943, 8.05, 1.002], [1.486, 1.119, 10.284], [4.429, 1.695, 2.748], [3.345, 3.576, 5.924], [1.326, 6.776, 7.922], [9.52, 2.012, 9.876], [4.307, 8.323, 9.406], [1.132, 9.772, 7.54], [0.945, 8.855, 9.964], [4.059, 9.077, 7.078], [6.426, 10.402, 9.702], [3.236, 1.055, 5.091], [2.952, 8.734, 4.493], [3.373, 10.017, 2.322], [6.105, 3.542, 6.273], [0.705, 10.023, 4.965], [9.357, 7.952, 7.783], [3.698, 6.002, 8.452], [8.782, 7.221, 10.074], [5.064, 5.116, 3.795], [0.588, 3.841, 0.544], [8.566, 0.084, 8.043], [3.971, 0.084, 10.501], [7.941, 9.144, 5.253], [9.986, 7.153, 5.122], [9.265, 2.077, 2.46]], "Y": [[1.217, 8.101, 6.08], [1.852, 3.3, 4.167]], "Zr": [[8.139, 7.343, 6.236], [10.01, 6.191, 8.748], [0.089, 0.025, 9.181], [7.085, 4.525, 7.95], [6.811, 4.591, 4.712], [7.473, 1.628, 9.28]]}}, "structure_relaxed_by_dft": {"cubic_cell_side_angstrom": 10.529, "positions_angstrom": {"Hf": [[4.667, 2.053, 6.271], [10.067, 8.217, 0.86], [7.573, 0.341, 6.169], [4.564, 10.319, 8.541], [4.451, 4.471, 9.783], [2.408, 4.956, 7.065], [1.151, 2.907, 9.385], [4.334, 6.955, 4.132], [7.179, 8.565, 3.295], [1.626, 0.738, 6.345], [9.886, 3.461, 6.397], [9.163, 3.336, 0.931], [7.313, 1.297, 2.725], [2.929, 1.255, 1.29], [4.92, 7.297, 7.483], [10.287, 0.612, 3.512], [9.476, 5.976, 3.488], [4.44, 10.289, 4.018], [1.977, 8.542, 2.75], [4.835, 8.917, 0.872], [1.6, 5.429, 1.696], [2.439, 7.282, 9.703], [4.844, 3.617, 2.282], [7.755, 8.868, 9.222], [7.263, 6.087, 0.548]], "O": [[3.023, 5.59, 0.219], [2.859, 3.65, 8.619], [8.541, 1.305, 4.813], [7.529, 6.583, 4.258], [9.132, 9.8, 10.43], [8.361, 4.685, 9.843], [3.37, 1.151, 7.618], [2.659, 6.595, 3.147], [0.929, 4.649, 5.735], [0.398, 9.641, 2.124], [8.352, 4.956, 1.939], [6.074, 5.876, 9.116], [6.337, 6.063, 6.443], [6.687, 8.403, 7.559], [3.877, 2.896, 0.477], [5.376, 7.571, 2.391], [5.681, 4.842, 0.917], [3.47, 6.513, 6.013], [0.405, 2.027, 5.233], [0.613, 6.453, 0.011], [2.923, 4.098, 2.507], [0.538, 1.762, 7.752], [6.003, 0.956, 7.495], [8.476, 10.129, 2.897], [1.448, 1.535, 2.71], [8.283, 2.778, 7.552], [8.426, 7.472, 2.064], [5.903, 0.874, 4.966], [0.408, 7.092, 2.415], [5.964, 3.155, 9.024], [8.839, 4.339, 4.842], [6.59, 3.107, 3.348], [5.512, 8.593, 4.662], [6.549, 8.029, 0.17], [7.292, 2.096, 0.813], [0.334, 4.322, 8.151], [0.344, 4.576, 3.051], [5.998, 10.109, 2.419], [8.779, 5.451, 7.191], [2.9, 8.04, 1.008], [1.485, 1.107, 10.253], [4.425, 1.688, 2.746], [3.345, 3.569, 5.911], [1.316, 6.753, 7.907], [9.505, 2.018, 9.866], [4.294, 8.3, 9.391], [1.109, 9.738, 7.502], [0.931, 8.83, 9.922], [4.014, 9.046, 7.066], [6.403, 10.38, 9.692], [3.244, 1.052, 5.074], [2.999, 8.719, 4.479], [3.361, 9.999, 2.315], [6.103, 3.531, 6.259], [0.764, 9.973, 4.9], [9.315, 7.943, 7.791], [3.684, 5.978, 8.433], [8.75, 7.2, 10.058], [5.051, 5.098, 3.785], [0.593, 3.843, 0.539], [8.545, 0.078, 8.037], [3.96, 0.079, 10.474], [7.947, 9.137, 5.249], [9.978, 7.137, 5.125], [9.243, 2.067, 2.454]], "Y": [[1.269, 8.064, 6.06], [1.861, 3.288, 4.15]], "Zr": [[8.125, 7.34, 6.229], [9.987, 6.172, 8.735], [0.073, 0.02, 9.145], [7.072, 4.517, 7.929], [6.807, 4.591, 4.695], [7.455, 1.631, 9.275]]}}, "run_times": ["melt and quench on the learned potential PET-MAD-S 1.6 (with VASP's single points, to correct its pressure), 6 runs (98 to 101 atoms): 7,113 to 10,944 s each on 4 vCPUs (AMD EPYC).", "r²SCAN+rVV10 relaxation in VASP, 6 runs (98 to 101 atoms): 267 to 967 s each on 16 vCPUs (AMD EPYC, Intel Xeon).", "r²SCAN response to a field in VASP, 4 runs (98 to 101 atoms): 1,740 to 2,267 s each on 16 vCPUs (AMD EPYC).", "r²SCAN+rVV10 force constants in VASP, 4 runs (98 to 101 atoms): 597 to 868 s each on 16 vCPUs (AMD EPYC, Intel Xeon).", "r²SCAN+rVV10 elastic constants in VASP, 6 runs (98 to 101 atoms): 770 to 1,381 s each on 16 vCPUs (AMD EPYC, Intel Xeon).", "HSE06 levels in VASP, 4 runs (98 to 101 atoms): 285 to 356 s each on 16 vCPUs (AMD EPYC).", "r²SCAN optical spectrum in VASP, 4 runs (98 to 101 atoms): 641 to 867 s each on 16 vCPUs (AMD EPYC, Intel Xeon)."]}